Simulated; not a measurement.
{"formula": "EuBO3", "space_group": "P-1", "property": "orbital make-up of the electronic states", "method": {"name": "r²SCAN, with Löwdin's projections of the states", "program": "our DFT code", "known_error": "In our tests on 61 crystals, our DFT code and VASP agreed within 0.05 eV on a centre and 1 point on a share nine times in ten, but another choice of orbitals often changes a share by 10 to 60% of itself, and typically moves a centre by 0.1 eV, or by 0.3 for an early metal's d and 0.7 for a metal's p."}, "notes": ["Our DFT code projects the states on free atoms' orbitals, made orthogonal by Löwdin's method, and our own script averages over energy, so counts and shares are approximate.", "A shell's centre is the mean energy of the middle 80% of its filled states, over all its element's atoms, and its marks are the means around their 10% and 90% points. Its count includes its share of the bonds, so a formally empty shell has one too.", "What a shell has below the lowest energy that is counted, as in the 2s bands of N, O and F, is left out, so its count can be short.", "Energies are from the valence-band top, and states are counted down to −12 eV. A shell may have gaps between its marks, so its centre is a mean and needn't be a level. Weight in a distant band can pull a mark far out, and the centre too.", "The shares of the highest filled and the lowest empty state are means over any states that are degenerate with them. Those within 0.3 eV can differ, since a flatter band nearby can outweigh that state.", "The rest of the states lies in shells that aren't named, such as most elements' outer s, or in no orbital, as between the atoms. Most metals' empty p shells aren't projected on, so their neighbours' counts and shares take in part of that weight.", "The d shell of Eu is wide enough to take in part of the neighbours' states, so its weight in the filled states can be too high.", "These states are calculated without spin–orbit coupling, which would split Eu 4f.", "The remaining notes are on the crystal's structure and ground state.", "A real form can lie above another if it is made at high pressure or temperature. DFT can also misrank two forms, as r²SCAN puts rutile above anatase, and hcp Co above bcc.", "r²SCAN puts Eu's filled 4f levels too high, which narrows the gap of a compound of divalent Eu or closes it, and its volume can be 5% too small. It also binds trivalent Eu too weakly, by about 0.6 eV for each Eu atom beyond its usual error, in our test against measurement.", "Beside the open 4f shell of trivalent Ce, Eu or Yb, the gap in r²SCAN usually opens at the 4f levels, and was 4 to 8 times too narrow in our tests on five oxides.", "r²SCAN can choose the wrong magnetic order, or give one to a crystal that really has none."], "caution": "The crystal's structure or ground state is in some doubt; see the notes after the results.", "structure": {"cell": {"a": 6.257, "b": 6.471, "c": 6.483, "alpha": 92.96, "beta": 106.98, "gamma": 107.3}, "sites": [["Eu", "2i", 0.0462, 0.3363, 0.2664], ["Eu", "2i", 0.4427, 0.2223, 0.8142], ["B", "2i", 0.0198, 0.7797, 0.2405], ["B", "2i", 0.4882, 0.266, 0.2769], ["O", "2i", 0.0365, 0.0338, 0.7752], ["O", "2i", 0.0892, 0.369, 0.6441], ["O", "2i", 0.1493, 0.7124, 0.1286], ["O", "2i", 0.3774, 0.3829, 0.1311], ["O", "2i", 0.3786, 0.8378, 0.7975], ["O", "2i", 0.4465, 0.2537, 0.469]], "relaxed_in": "r²SCAN", "starting_structure": "a measured one from the Crystallography Open Database"}, "values": {"filled_shells": {"Eu 5d": {"electrons_per_atom": 1.1, "centre_eV": -3.5, "lower_mark_eV": -5.9, "upper_mark_eV": -1.4}, "Eu 4f": {"electrons_per_atom": 6.2, "centre_eV": -1.1, "lower_mark_eV": -1.9, "upper_mark_eV": -0.5}, "B 2p": {"electrons_per_atom": 1.0, "centre_eV": -4.64, "lower_mark_eV": -5.4, "upper_mark_eV": -3.3}, "O 2p": {"electrons_per_atom": 4.8, "centre_eV": -2.97, "lower_mark_eV": -5.7, "upper_mark_eV": -1.0}}, "shares_within_0.3_eV_of_the_valence_band_top_percent": {"Eu 4f": 55, "O 2p": 41, "Eu 5d": 1, "the rest": 2}, "shares_within_0.3_eV_of_the_conduction_band_bottom_percent": {"Eu 4f": 84, "O 2p": 13, "Eu 5d": 1, "the rest": 1}, "shares_of_the_highest_filled_state_percent": {"Eu 4f": 56, "O 2p": 42, "Eu 5d": 1, "the rest": 2}, "shares_of_the_lowest_empty_state_percent": {"Eu 4f": 95, "O 2p": 3, "the rest": 1}, "other_spins_edge_below_the_valence_band_top_eV": 0.58, "other_spins_edge_above_the_conduction_band_bottom_eV": 4.0, "top_and_bottom_have_opposite_spins": false}, "ground_state": {"method": "r²SCAN", "program": "our DFT code", "energy_above_hull_meV_per_atom": 35, "magnetic_order": "ferromagnetic"}, "notes_on_the_results": {"notes": ["The remaining notes are on the crystal's structure and ground state.", "The crystal lies 35 meV per atom above another structure of this formula, one built by analogy with a form of GdBO₃, in space group C2/c.", "Its Eu has a moment of about 6 μB, which marks it as trivalent, or nearly so. The real trivalent ion has no moment in its ground state, since its orbital moment, which is left out here, cancels its spin. r²SCAN also puts its one empty majority-spin 4f level at or just above the Fermi level, which closes any real gap or makes it far too narrow."]}, "run_times": {"this_property": ["Our DFT code, r²SCAN single point with density of states (20 atoms, 5×5×5 k-mesh, 810-point k-mesh for the density of states, spin-polarised): 4.2 min on 16 vCPUs (AMD EPYC)."]}}